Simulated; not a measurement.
{"formula": "CoB2O4", "space_group": "C2/c", "property": "dielectric response", "method": {"name": "r²SCAN+U (U = 2.3 eV on Co) finite displacements for the vibrations and the Born charges, by forces and Berry phases, and HSE06 perturbation theory for the electronic permittivity, at 0 K, in its magnetic order", "program": "dft", "known_error": "In our tests of this method on magnetic insulators in which HSE06 gave a value, most of them with a U, the electronic permittivity was typically 5% from the measured one (12 crystals, whose mean errors reached 10%), and the static one typically 7% (15, many measured at room temperature, whose mean errors reached 21%)."}, "notes": ["Perturbation theory here doesn't take r²SCAN with spin, so the electronic permittivity is HSE06's, on the same structure.", "The indices and the reflectance, at normal incidence, hold well below the gap and above the vibrations, and the polarisability is by Clausius and Mossotti's relation. A single permittivity is a mean over directions, and the single index and the reflectance follow from the mean electronic permittivity. The principal indices are listed lowest first, and the birefringence is their spread.", "Tensors have x along a and y in the plane of a and b, and a Born tensor is that of the atom at its site's listed position, with a row for each direction of the field. An element's sites are numbered in the structure's order.", "The listed frequencies are harmonic, at Γ and transverse, with each degenerate set given once. Stability away from Γ wasn't calculated.", "The remaining notes are on the crystal's structure and ground state.", "In our tests on oxides, the gap in r²SCAN with a U missed measured ones by 0.5 eV on average, and was about as often too wide as too narrow.", "r²SCAN+U can choose the wrong magnetic order, or give one to a crystal that really has none."], "values": {"static_permittivity": 8.83, "electronic_permittivity": 3.36, "ionic_permittivity": 5.47, "refractive_index": 1.83, "principal_refractive_indices": [1.814, 1.841, 1.843], "birefringence": 0.029, "reflectance_below_the_gap": 0.086, "electronic_polarisability_Å3_per_formula_unit": 5.8, "static_permittivity_tensor": [[9.8, 0, 1.07], [0, 9.52, 0], [1.07, 0, 7.16]], "electronic_permittivity_tensor": [[3.39, 0, -0.01], [0, 3.4, 0], [-0.01, 0, 3.29]], "born_charges_e": [{"site": "Co", "mean": 2.38, "tensor": [[2.62, 0, 0.05], [0, 2.41, 0], [0.04, 0, 2.1]]}, {"site": "B", "mean": 2.49, "tensor": [[2.31, -0.27, -0.01], [-0.32, 2.57, -0.12], [-0.07, -0.1, 2.6]]}, {"site": "O1", "mean": -1.81, "tensor": [[-1.33, -0.43, 0.07], [-0.44, -1.84, 0.27], [0.12, 0.21, -2.25]]}, {"site": "O2", "mean": -1.87, "tensor": [[-2.28, -0.27, -0.08], [-0.23, -1.93, 0.14], [-0.07, 0.11, -1.39]]}], "infrared_active_frequencies_cm-1": [216, 229, 269, 356, 379, 389, 453, 501, 641, 709, 739, 779, 912, 922, 953, 987, 1011, 1102], "permittivity_that_each_adds": [1.17, 1.39, 0.6, 0.03, 0.03, 0.04, 0.16, 0.0, 0.04, 0.04, 0.12, 0.42, 0.08, 0.42, 0.12, 0.18, 0.54, 0.08], "other_optical_frequencies_cm-1": [149, 186, 242, 301, 360, 409, 442, 451, 567, 598, 599, 635, 645, 707, 789, 851, 856, 978, 1084, 1097, 1124], "highest_polar_longitudinal_frequency_cm-1": 1255}, "structure": {"cell": {"a": 9.354, "b": 5.616, "c": 4.429, "beta": 108.42}, "sites": [["Co", "4e", 0, 0.1568, 0.25], ["B", "8f", 0.1865, 0.3922, 0.875], ["O", "8f", 0.139, 0.4131, 0.533], ["O", "8f", 0.1448, 0.1527, 0.9781]], "relaxed_in": "r²SCAN+U (U = 2.3 eV on Co)", "starting_structure": "a calculated one from the Materials Project"}, "ground_state": {"method": "r²SCAN+U", "program": "dft", "energy_above_hull_meV_per_atom": 47, "magnetic_order": "antiferromagnetic"}, "notes_on_the_results": {"notes": ["Of the 5.47 that the ions add to the mean permittivity, 1.39 comes from the vibration at 229 cm⁻¹ (kinetic energy 56% Co and 37% O), 1.17 from that at 216 cm⁻¹ (57% Co and 34% O) and 0.60 from that at 269 cm⁻¹ (51% Co and 41% O). The polar vibrations' mean frequency, weighted by what each adds and taken over inverse squares, is 292 cm⁻¹.", "The lowest optical vibration's kinetic energy is 96% Co, and the highest one's 63% B and 37% O.", "The structure's symmetry forbids piezoelectricity.", "For comparison, the crystal was relaxed again and calculated wholly in PBEsol, with a U of 3.32 eV on Co. Its volume there is 0.8% smaller. That gives a mean electronic permittivity of 3.88 and a static one of 9.21, with the lowest vibration at 152 cm⁻¹. That relaxation, and any run in PBEsol with phonons or Berry phases, count in this record's times, but not in its values."]}, "run_times": {"this_property": ["r²SCAN+U finite-difference Γ-point phonons with their ground state (28 atoms, 40 k-points, spin-polarised): 44 min on 16 vCPUs (AMD EPYC).", "r²SCAN+U single point with Berry-phase polarisation, 22 runs (28 atoms, 60 k-points, spin-polarised): 42 s to 2.2 min each on 16 vCPUs (AMD EPYC), summing to 37 min.", "HSE06 single point (28 atoms, 12 k-points, spin-polarised): 5.3 min on 16 vCPUs (AMD EPYC).", "HSE06 DFPT permittivity and Born charges with their ground state (28 atoms, 12 k-points, spin-polarised): 20 min on 16 vCPUs (AMD EPYC).", "PBEsol+U single point, 2 runs (28 atoms, 40 k-points, spin-polarised): 15 to 22 s each on 4 vCPUs (AMD EPYC).", "PBEsol+U single point (28 atoms, 210 k-points, spin-polarised): 33 s on 16 vCPUs (Intel Xeon).", "PBEsol+U search for the lowest filling of the orbitals (28 atoms, 18 k-points, spin-polarised, light settings): 90 s on 4 vCPUs (AMD EPYC).", "PBEsol+U relaxation (28 atoms, 40 k-points, spin-polarised, 7 steps): 15 s on 16 vCPUs (AMD EPYC).", "PBEsol+U single point with band energies, 2 runs (28 atoms, 210 k-points, spin-polarised): 22 s (bands at 10 k-points) and 31 s (bands at 98 k-points) on 16 vCPUs (AMD EPYC).", "PBEsol+U DFPT Γ-point phonons, permittivity and Born charges with their ground state (28 atoms, 72 k-points, 192-point k-mesh for the field's response in a reduced basis, spin-polarised): 75 min on 16 vCPUs (AMD EPYC).", "Together these used 49 vCPU-hours."]}}